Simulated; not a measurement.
{"formula": "Rb2HPO4·2H2O", "space_group": "P2_1/c", "property": "electric field gradients and quadrupole couplings", "method": {"name": "r²SCAN", "program": "dft", "known_error": "In our tests on 74 crystals, 83 quadrupole couplings of various elements lay typically 10% from the measured ones, and within 25% four times in five, though small ones can be far off."}, "notes": ["The gradients are for atoms at rest. Vzz is the tensor's principal value of largest size. A coupling is the size of eQVzz/h, for the isotope's tabulated quadrupole moment Q (Stone, IAEA, INDC(NDS)-0833, 2021). A site's number counts its element's sites in the structure's order.", "Our tests had no ²H. Where water or a CH₃, NH₃ or NH₄ group turns, a measured coupling is an average, and can be far smaller.", "The remaining notes are on the crystal's structure and ground state.", "The gap in r²SCAN is typically 20 to 30% too narrow, by our tests."], "caution": "Some of these results are doubtful; see the notes after them.", "values": {"sites": {"Rb1": {"Vzz_1e21_V_per_m2": 3.16, "asymmetry": 0.29, "Vzz_axis": "at 57° to the line to its nearest atom, an H", "isotope": "87Rb", "quadrupole_coupling_size_MHz": 10.2, "highest_NQR_line_MHz": 5.17}, "Rb2": {"Vzz_1e21_V_per_m2": 5.68, "asymmetry": 0.19, "Vzz_axis": "at 86° to its shortest bond (to O)", "isotope": "87Rb", "quadrupole_coupling_size_MHz": 18.3, "highest_NQR_line_MHz": 9.22}, "H1": {"Vzz_1e21_V_per_m2": 3.15, "asymmetry": 0.15, "isotope": "2H", "quadrupole_coupling_size_MHz": 0.217, "highest_NQR_line_MHz": 0.171}, "H2": {"Vzz_1e21_V_per_m2": 3.17, "asymmetry": 0.14, "isotope": "2H", "quadrupole_coupling_size_MHz": 0.219, "highest_NQR_line_MHz": 0.172}, "H3": {"Vzz_1e21_V_per_m2": 2.02, "asymmetry": 0.12, "isotope": "2H", "quadrupole_coupling_size_MHz": 0.14, "highest_NQR_line_MHz": 0.109}, "H4": {"Vzz_1e21_V_per_m2": 3.16, "asymmetry": 0.15, "isotope": "2H", "quadrupole_coupling_size_MHz": 0.218, "highest_NQR_line_MHz": 0.172}, "H5": {"Vzz_1e21_V_per_m2": 3.22, "asymmetry": 0.13, "isotope": "2H", "quadrupole_coupling_size_MHz": 0.223, "highest_NQR_line_MHz": 0.174}, "P": {"Vzz_1e21_V_per_m2": 4.03, "asymmetry": 0.12}, "O1": {"Vzz_1e21_V_per_m2": 7.78, "asymmetry": 0.14, "isotope": "17O", "quadrupole_coupling_size_MHz": 4.82, "highest_NQR_line_MHz": 1.44}, "O2": {"Vzz_1e21_V_per_m2": 8.02, "asymmetry": 0.18, "isotope": "17O", "quadrupole_coupling_size_MHz": 4.96, "highest_NQR_line_MHz": 1.48}, "O3": {"Vzz_1e21_V_per_m2": -12.7, "asymmetry": 0.85, "isotope": "17O", "quadrupole_coupling_size_MHz": 7.86, "highest_NQR_line_MHz": 2.13}, "O4": {"Vzz_1e21_V_per_m2": -12.8, "asymmetry": 0.82, "isotope": "17O", "quadrupole_coupling_size_MHz": 7.92, "highest_NQR_line_MHz": 2.16}, "O5": {"Vzz_1e21_V_per_m2": 10.8, "asymmetry": 0.8, "isotope": "17O", "quadrupole_coupling_size_MHz": 6.67, "highest_NQR_line_MHz": 1.82}, "O6": {"Vzz_1e21_V_per_m2": 7.86, "asymmetry": 0.21, "isotope": "17O", "quadrupole_coupling_size_MHz": 4.86, "highest_NQR_line_MHz": 1.45}}}, "structure": {"cell": {"a": 7.411, "b": 13.623, "c": 7.778, "beta": 118.32}, "sites": [["Rb", "4e", 0.24, 0.0811, 0.2589], ["Rb", "4e", 0.247, 0.7346, 0.757], ["H", "4e", 0.1849, 0.5255, 0.3874], ["H", "4e", 0.1556, 0.5843, 0.9589], ["H", "4e", 0.2604, 0.2348, 0.9908], ["H", "4e", 0.3302, 0.5267, 0.1303], ["H", "4e", 0.3625, 0.582, 0.5646], ["P", "4e", 0.2358, 0.1456, 0.7394], ["O", "4e", 0.0774, 0.0792, 0.754], ["O", "4e", 0.1307, 0.2211, 0.5756], ["O", "4e", 0.2156, 0.5847, 0.4696], ["O", "4e", 0.301, 0.5892, 0.058], ["O", "4e", 0.3539, 0.2049, 0.9415], ["O", "4e", 0.405, 0.0898, 0.722]], "relaxed_in": "r²SCAN", "starting_structure": "a measured one from the Crystallography Open Database"}, "ground_state": {"method": "r²SCAN", "program": "dft", "energy_above_hull_meV_per_atom": 0, "magnetic_order": "none"}, "notes_on_the_results": {"notes": ["Where the asymmetry is near 1, Vzz's sign and axis say little."]}, "run_times": {"this_property": ["r²SCAN single point with electric field gradients (56 atoms, 60 k-points): 19 s on 16 vCPUs (AMD EPYC)."]}}